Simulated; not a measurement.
{"formula": "Li2O", "space_group": "Fm-3m", "property": "pair of antisites", "of": {"defect": "Li and O on each other's sites", "charge": 0}, "method": {"name": "r²SCAN supercell, relaxed in a fixed cell", "program": "dft", "known_error": "It wasn't checked against measurement; in seven tests a larger cell changed it by up to 0.34 eV, and may change it by more where the two atoms aren't neighbours or leave their sites."}, "notes": ["DFT relaxed at least one pair, and any others may have been relaxed only by a learned potential (PET-OMat).", "Only the neutral defect was calculated, though in a crystal with a gap a charged one may cost less.", "The remaining notes are on the crystal's structure and ground state.", "The gap in r²SCAN is typically 20 to 30% too narrow, by our tests."], "structure": {"cell": {"a": 4.573}, "sites": [["Li", "8c", 0.25, 0.25, 0.25], ["O", "4a", 0, 0, 0]], "relaxed_in": "r²SCAN", "starting_structure": "a measured one from the Crystallography Open Database"}, "values": {"energy_to_exchange_two_nearby_atoms_eV": null}, "ground_state": {"method": "r²SCAN", "program": "dft", "energy_above_hull_meV_per_atom": 0, "magnetic_order": "none"}, "notes_on_the_results": {"notes": ["Its energy isn't settled. No pair that was calculated stays exchanged: on relaxing, an atom goes back to its own site, or to another site of its element, or a like atom takes the site that it left."]}, "run_times": {"this_property": ["The learned potential PET-OMat, relaxations of a supercell with an antisite pair, 2 runs (108 atoms, 1 defect position): 33 s to 2.4 min each on 16 vCPUs (AMD EPYC).", "r²SCAN relaxation in a fixed cell, 3 runs (108 atoms, 9 k-points): from 1.8 min (4 steps) to 5.9 min (18 steps) on 16 vCPUs (AMD EPYC), summing to 12 min.", "r²SCAN single point, 6 runs (108 atoms, 9 k-points, spin-polarised): 56 s to 2.6 min each on 16 vCPUs, summing to 8.7 min.", "r²SCAN single point, 2 runs (3 atoms): 1 s (324 k-points) and 3 s (972 k-points) on 4 vCPUs (AMD EPYC).", "Together these used 6.4 vCPU-hours.", "Its runs, timed or not, include those on the perfect crystal."]}}